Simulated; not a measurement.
{"formula": "Ca2Ir12Si7", "space_group": "P-6", "property": "Mössbauer parameters", "of": {"nucleus": "193Ir"}, "method": {"name": "r²SCAN", "program": "dft", "known_error": "These runs use's own PAW data, which differ from the ground state's."}, "notes": ["Spin–orbit coupling is left out, which can move the gradients at and beside Ir. In our tests it moved some heavy elements' by next to nothing, and Bi's in Bi₂Se₃ by over half."], "structure": {"cell": {"a": 9.624, "c": 3.9}, "sites": [["Ca", "1a", 0, 0, 0], ["Ca", "1d", "1/3", "2/3", 0.5], ["Ir", "3j", 0.1019, 0.395, 0], ["Ir", "3j", 0.3936, 0.2175, 0], ["Ir", "3k", 0.054, 0.7733, 0.5], ["Ir", "3k", 0.5378, 0.1078, 0.5], ["Si", "1e", "2/3", "1/3", 0], ["Si", "3j", 0.0788, 0.6276, 0], ["Si", "3k", 0.263, 0.0445, 0.5]], "relaxed_in": "r²SCAN", "starting_structure": "a calculated one from the Alexandria database"}, "values": {"sites": {"Ir1": {"isomer_shift_mm_per_s": -0.1, "quadrupole_splitting_mm_per_s": -2.62, "Vzz_1e21_V_per_m2": -17.0, "asymmetry": 0.08, "Vzz_axis": "at right angles to c (towards a neighbouring Si)"}, "Ir2": {"isomer_shift_mm_per_s": -0.07, "quadrupole_splitting_mm_per_s": -0.53, "Vzz_1e21_V_per_m2": -3.43, "asymmetry": 0.07, "Vzz_axis": "at right angles to c (towards a neighbouring Si)"}, "Ir3": {"isomer_shift_mm_per_s": -0.18, "quadrupole_splitting_mm_per_s": -1.98, "Vzz_1e21_V_per_m2": -11.7, "asymmetry": 0.8, "Vzz_axis": "at right angles to c"}, "Ir4": {"isomer_shift_mm_per_s": -1.38, "quadrupole_splitting_mm_per_s": 2.48, "Vzz_1e21_V_per_m2": 15.0, "asymmetry": 0.67, "Vzz_axis": "at right angles to c"}}, "mean_isomer_shift_mm_per_s": -0.43}, "ground_state": {"method": "r²SCAN", "program": "dft", "energy_above_hull_meV_per_atom": 0, "magnetic_order": "none"}, "notes_on_the_results": {"notes": ["The parameters are for atoms at rest. Velocities are for the γ ray of 73 keV. The splitting has the sign of eQVzz, for the ground level's tabulated quadrupole moment Q of +751 mb (Stone, IAEA, INDC(NDS)-0833, 2021). A site's number counts its element's sites in the structure's order.", "By Löwdin's projections in the DFT code, Ir1's d orbitals hold 8.10 electrons, and dxy + dx²−y² − (dxz + dyz)/2 − dz² is −0.01, with z along the axis of Vzz; Ir3's d orbitals hold 8.10 electrons, and dxy + dx²−y² − (dxz + dyz)/2 − dz² is +0.09, with z along the axis of Vzz; Ir4's d orbitals hold 8.07 electrons, and dxy + dx²−y² − (dxz + dyz)/2 − dz² is 0.00, with z along the axis of Vzz. These counts move charge from anions to cations, so they compare only between sites with like neighbours, and to about 0.03 electron. A positive imbalance makes Vzz more positive, but uneven p orbitals, which aren't counted, often outweigh it.", "The isomer shift is against Ir metal, from the density at the nucleus by a straight line that is fitted to the measured shifts of 7 sites. So few sites make the known error itself unsure, and five of them are complex ions, which we calculated in salts of our own choice."]}, "run_times": {"this_property": ["r²SCAN single point with electric field gradients (21 atoms, 784 k-points): 3.6 min on 4 vCPUs (Intel Xeon).", "r²SCAN single point with electric field gradients on a coarser k-mesh as a check (21 atoms, 325 k-points): 61 s on 4 vCPUs (Intel Xeon).", "r²SCAN single point (21 atoms, 325 k-points): 25 s on 16 vCPUs (AMD EPYC).", "Together these used 25 vCPU-minutes."]}}